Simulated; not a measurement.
{"formula": "K2Co3(P2O7)2·2H2O", "space_group": "P2_1/c", "property": "band gap", "method": {"name": "HSE06, without phonons or spin–orbit coupling", "program": "dft", "known_error": "In our tests on 44 magnetic insulators of 3d metals, HSE06 missed the measured gap, mostly an edge of absorption, by 0.7 eV on average, and was usually too wide."}, "notes": ["Excitations within a partly filled d shell can absorb light far below this gap.", "Coordinates of k are in the reciprocal axes of the conventional cell.", "The remaining notes are on the crystal's structure and ground state.", "r²SCAN+U can choose the wrong magnetic order, or give one to a crystal that really has none."], "values": {"band_gap_eV": 4.78, "gap_type": "direct", "valence_top_at": "zone-boundary point k = (0.5, 0.5, −0.5)", "conduction_bottom_at": "zone-boundary point k = (0.5, 0.5, −0.5)", "least_direct_gap_eV": 4.78, "sizes_of_the_largest_moments_within_atomic_spheres_μB": {"Co": 2.66}}, "structure": {"cell": {"a": 9.123, "b": 8.11, "c": 9.223, "beta": 99.28}, "sites": [["K", "4e", 0.4244, 0.225, 0.0232], ["Co", "2a", 0, 0, 0], ["Co", "4e", 0.1349, 0.6394, 0.9978], ["H", "4e", 0.2163, 0.0331, 0.7328], ["H", "4e", 0.3757, 0.5085, 0.2035], ["P", "4e", 0.1022, 0.1977, 0.2903], ["P", "4e", 0.3041, 0.5692, 0.7344], ["O", "4e", 0.0105, 0.2042, 0.1371], ["O", "4e", 0.0402, 0.0755, 0.3895], ["O", "4e", 0.1368, 0.1354, 0.8618], ["O", "4e", 0.1831, 0.6266, 0.6099], ["O", "4e", 0.2624, 0.1243, 0.2661], ["O", "4e", 0.2721, 0.5009, 0.1546], ["O", "4e", 0.3034, 0.6608, 0.8773], ["O", "4e", 0.456, 0.5568, 0.6908]], "relaxed_in": "r²SCAN+U (U = 2.3 eV on Co)", "starting_structure": "a calculated one from the Materials Project"}, "ground_state": {"method": "r²SCAN+U", "program": "dft", "energy_above_hull_meV_per_atom": 0, "band_gap_eV": 3.65, "magnetic_order": "antiferromagnetic"}, "notes_on_the_results": {"notes": ["The conduction bands are as low at the zone-boundary point k = (0, 0.5, 0.5), to within 0.01 eV."]}, "run_times": {"this_property": ["HSE06 single point with band energies (58 atoms, 8 k-points, bands at 4 k-points, spin-polarised): 2.2 min on 32 vCPUs (AMD EPYC)."]}}